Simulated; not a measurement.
{"formula": "In5Te3", "space_group": "Cmcm", "property": "Bader charges", "method": {"name": "r²SCAN+rVV10, with Bader's analysis of the density", "program": "our DFT code", "known_error": "In our tests on over 100 crystals, our DFT code's and VASP's mean charges of an element differed by 0.01 e in the median, and by about 0.3 e at most, in perchlorates, where our DFT code's match a calculation with all the electrons."}, "notes": ["Sites are numbered by element in the order of the structure's list, and are given only where an element's atoms differ by 0.05 e or more.", "A Bader charge is not an oxidation state: in a salt it's usually smaller, and in an alloy it also counts how the atoms share the space.", "Our own script averages the atoms' charges, and gives any maximum of the density on a bond between two like atoms of a non-metal or metalloid to those atoms.", "Electrons between the atoms, as in an electride, count as an atom's unless the density has a maximum there.", "The values leave out spin–orbit coupling."], "structure": {"cell": {"a": 11.275, "b": 8.749, "c": 9.596}, "sites": [["In", "4c", 0, 0.0145, 0.25], ["In", "8f", 0, 0.2959, 0.5654], ["In", "8g", 0.2389, 0.7489, 0.25], ["Te", "4c", 0, 0.362, 0.25], ["Te", "8e", 0.2001, 0, 0]], "relaxed_in": "r²SCAN+rVV10", "starting_structure": "a calculated one from the Alexandria database"}, "values": {"mean_charges_e": {"In": 0.45, "Te": -0.75}, "charges_of_unlike_sites_e": {"Te1": -0.7, "Te2": -0.78}, "mean_basin_volumes_Å3": {"In": 25.0, "Te": 37.3}}, "ground_state": {"method": "r²SCAN+rVV10", "program": "our DFT code", "energy_above_hull_meV_per_atom": 114, "magnetic_order": "none"}, "notes_on_the_results": {"notes": ["The remaining notes are on the crystal's structure and ground state.", "Another structure of this formula, one built by analogy in space group I4/mcm, lies 34 meV per atom below the crystal."]}, "run_times": {"this_property": ["Our DFT code, r²SCAN+rVV10 single point with Bader charges (16 atoms, 192 k-points): 20 s on 16 vCPUs (AMD EPYC)."]}}